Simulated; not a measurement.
{"formula": "CaCoO(AsO4)", "space_group": "P2_12_12_1", "property": "band gap", "method": {"name": "HSE06, without phonons or spin–orbit coupling", "program": "dft", "known_error": "In our tests on 44 magnetic insulators of 3d metals, HSE06 missed the measured gap, mostly an edge of absorption, by 0.7 eV on average, and was usually too wide."}, "notes": ["Those differ slightly, which adds to the error of any difference between the runs, and can by itself fail a check.", "Excitations within a partly filled d shell can absorb light far below this gap.", "Coordinates of k are in the reciprocal axes of the conventional cell.", "The remaining notes are on the crystal's structure and ground state.", "r²SCAN+U can choose the wrong magnetic order, or give one to a crystal that really has none."], "values": {"band_gap_eV": 3.13, "gap_type": "direct", "valence_top_at": "zone-boundary point k = (0.5, 0, 0)", "conduction_bottom_at": "zone-boundary point k = (0.5, 0, 0)", "least_direct_gap_eV": 3.13, "sizes_of_the_largest_moments_within_atomic_spheres_μB": {"Co": 2.92}}, "structure": {"cell": {"a": 5.807, "b": 7.59, "c": 8.901}, "sites": [["Ca", "4a", 0.0246, 0.1479, 0.1643], ["Co", "4a", 0.2453, 0.2609, 0.5053], ["As", "4a", 0.0181, 0.6093, 0.6905], ["O", "4a", 0.0065, 0.137, 0.427], ["O", "4a", 0.0105, 0.9324, 0.9267], ["O", "4a", 0.0897, 0.7751, 0.5748], ["O", "4a", 0.2376, 0.1357, 0.7202], ["O", "4a", 0.2526, 0.4126, 0.307]], "relaxed_in": "r²SCAN+U (U = 2.3 eV on Co)", "starting_structure": "a calculated one from the Alexandria database"}, "ground_state": {"method": "r²SCAN+U", "program": "dft", "energy_above_hull_meV_per_atom": 47, "band_gap_eV": 1.66, "magnetic_order": "antiferromagnetic", "kind_of_order_is_decided_in_this_method": false}, "notes_on_the_results": {"notes": ["The remaining notes are on the crystal's structure and ground state.", "In r²SCAN+U, a start with all its Co switched from high to low spin relaxes to about 374 meV per switched Co above the ground state.", "In r²SCAN+U, a second search of the magnetic orders, which began from 1.8 μB on at least one Co, ends 6.6 meV per atom above the ground state. The balance between spin states depends strongly on the U, so the real crystal may be in another.", "A state with lower spins lies too close for these few starts to rule it out, so the kind of order isn't decided.", "Its competing phases had fewer starts in their searches, so one with Co may have a lower state too, which would raise the energy above the hull."]}, "run_times": {"this_property": ["HSE06 single point with band energies (32 atoms, 24 k-points, bands at 4 k-points, spin-polarised): 6.5 min on 16 vCPUs (Intel Xeon).", "PBEsol+U single point (32 atoms, 8 k-points, spin-polarised): 27 s on 4 vCPUs (Intel Xeon).", "PBEsol+U single point (32 atoms, 8 k-points, spin-polarised): 16 s on 16 vCPUs (Intel Xeon).", "PBEsol+U search for the lowest filling of the orbitals (32 atoms, 8 k-points, spin-polarised, light settings): 5.1 min on 4 vCPUs (Intel Xeon).", "HSE06 single point with band energies (32 atoms, 24 k-points, bands at 4 k-points, spin-polarised): 37 min on 16 vCPUs (Intel Xeon).", "Together these used 12 vCPU-hours."]}}